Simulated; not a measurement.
{"formula": "ScMn2C2", "space_group": "Fddd", "property": "core-level shift in X-ray photoemission", "of": {"line": "Sc 2p", "reference": "scandium, in space group 194"}, "method": {"name": "r²SCAN without spin–orbit coupling, with a core electron lifted to the Fermi level on one atom in a supercell of 40 atoms, and the valence electrons relaxed (ΔSCF). Our own script subtracts the reference crystal's result", "program": "VASP 6.6.1", "known_error": "Our only tests on magnets were ten lines of Fe, Co, Ni, NiO, Co₃Sn₂S₂, CuBi₂O₄ and VN (to which r²SCAN gives moments), of which divalent Cu's lay 1.5 eV below the measured one, and the others from 0.7 below to 0.4 above, while in ionic oxides without moments most lines were about 1 eV too high."}, "notes": ["A positive shift is a higher binding energy than the reference's. The initial-state part is from the level's depth in the ground state, and the screening part is positive where the hole is screened less well than in the reference. Satellites, vibrations and surfaces are left out.", "The level's depth is from the crystal's own cell, and the screening part from two runs of the supercell with the same settings, with the hole and without. There the hole's atom is a species of its own, and the others may have softer PAW files.", "The reference was calculated at its measured structure.", "The remaining notes are on the crystal's structure and ground state.", "r²SCAN can give a metal moments that are too large, or that the real one lacks, and can choose the wrong order."], "structure": {"origin_choice": 2, "cell": {"a": 6.29, "b": 8.095, "c": 8.457}, "sites": [["Sc", "8a", 0.125, 0.125, 0.125], ["Mn", "16g", 0.125, 0.125, 0.4883], ["C", "16f", 0.125, 0.4157, 0.125]], "relaxed_in": "r²SCAN", "starting_structure": "a calculated one, made by putting other elements into a structure from the Materials Project or the Crystallography Open Database and relaxing it with the learned potential PET-OMat"}, "values": {"binding_energy_from_the_fermi_level_eV": 398.65, "binding_energy_shift_eV": 0.35, "initial_state_part_eV": 0.06, "screening_part_eV": 0.29, "counted_from": "the Fermi level", "reference_counted_from": "the Fermi level"}, "ground_state": {"method": "r²SCAN", "program": "our DFT code", "energy_above_hull_meV_per_atom": 84, "magnetic_order": "ferromagnetic"}, "notes_on_the_results": {"notes": ["The spins were started in the crystal's ferromagnetic order. The reference, scandium, is calculated with no moments allowed, so any shift includes what the moments themselves do."]}, "run_times": {"this_property": ["VASP, r²SCAN ground state with its core levels, 2 runs: 26 s (2 atoms, 5,200 k-points) and 7.1 min (10 atoms, 768 k-points, spin-polarised) on 16 vCPUs (AMD EPYC).", "VASP, r²SCAN ΔSCF core-level binding energy from a ground state and a core-hole run, 2 runs: 11 min (36 atoms, 48 k-points) and 30 min (40 atoms, 72 k-points, spin-polarised) on 16 vCPUs.", "Together these used 13 vCPU-hours.", "Its runs, timed or not, include those on its reference."]}}